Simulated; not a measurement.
{"formula": "Bi2Ge3S6", "space_group": "C2/m", "property": "refractive index and optical absorption", "method": {"name": "r²SCAN by independent particles, moved to HSE06's gap, without excitons, local fields, phonons or spin–orbit coupling", "program": "dft", "known_error": "In our test on PbTe, whose gap spin–orbit coupling nearly closes, this method falsely made it a solar cell of 28% efficiency."}, "notes": ["If p, d or f levels of Bi form a band edge, spin–orbit coupling mixes them, which can brighten a weak or forbidden transition, though not one that parity forbids, and can shrink the spread between polarisations.", "The onsets share the error of HSE06's gap. In our tests on 56 compounds of Tl, Pb or Bi, HSE06 without spin–orbit coupling missed the measured gap by 0.5 eV on average, and was usually too wide.", "Coordinates of k are in the reciprocal axes of the conventional cell.", "The remaining notes are on the crystal's structure and ground state.", "The ground state's two gaps alone don't show whether spin–orbit coupling has inverted the bands.", "Without spin–orbit coupling, the gap in r²SCAN of a compound of Pb, Bi or Po can be far wider than the real one, as it is in PbTe and Bi₂Te₃.", "With spin–orbit coupling a gap in r²SCAN is usually too narrow, unless the bands are inverted, so it needn't be nearer the real one than the gap without."], "caution": "Some of these results are doubtful; see the notes after them.", "values": {"refractive_index_at_long_wavelengths": 3.63, "electronic_permittivity": 13.2, "refractive_index_at_589_nm": 4.59, "refractive_index_at_589_nm_by_polarisation": {"at 12° from c": 3.93, "at 14° from a": 4.79, "along b": 4.98}, "birefringence_at_long_wavelengths": 0.146, "birefringence_at_589_nm": 1.046, "abbe_number": null, "onset_of_direct_absorption_at_1_per_μm_eV": 1.06, "onset_above_band_gap_eV": 0.24, "onset_of_direct_absorption_at_10_per_μm_eV": 1.94, "direct_absorption_at_589_nm_per_μm": 19, "efficiency_of_an_ideal_solar_cell_0.5_μm_thick_by_direct_absorption_percent": 21.7}, "structure": {"cell": {"a": 13.635, "b": 3.889, "c": 20.091, "beta": 91.48}, "sites": [["Bi", "4i", 0.1112, 0, 0.3773], ["Bi", "4i", 0.3577, 0, 0.0502], ["Ge", "4i", 0.0734, 0, 0.1273], ["Ge", "4i", 0.2113, 0, 0.7411], ["Ge", "4i", 0.3851, 0, 0.4411], ["S", "2a", 0, 0, 0], ["S", "2c", 0, 0, 0.5], ["S", "4i", 0.1702, 0, 0.2505], ["S", "4i", 0.2244, 0, 0.6186], ["S", "4i", 0.2635, 0, 0.9087], ["S", "4i", 0.4813, 0, 0.343], ["S", "4i", 0.4697, 0, 0.1617]], "relaxed_in": "r²SCAN", "starting_structure": "a guess, made by putting other elements into another crystal's structure, and relaxing or resizing it with learned potentials"}, "ground_state": {"method": "r²SCAN", "program": "dft", "energy_above_hull_meV_per_atom": 99, "magnetic_order": "none"}, "notes_on_the_results": {"notes": ["Spin–orbit coupling takes much of HSE06's gap, so this spectrum, which lacks it, may be far from the real one.", "Every transition is moved up by 0.26 eV, which makes the least direct gap 0.82 eV, as in HSE06. That is also its band gap.", "The transition across r²SCAN's least direct gap, at the zone-boundary point k = (1, 0, 0), is weak: its Kane energy 2|p|²/m is 0.13 eV, as a mean over polarisations. The first transition at that point whose mean Kane energy is 1 eV or more lies 0.36 eV higher.", "Some polarisation reaches 1 per μm at 1.02 eV, and at 1.48 eV all of them do, a spread of 0.45 eV. The first polarisation lies at 6° from c and the last along b, 90° apart.", "Up to 8 eV, the mean ε₂, smoothed, has a peak of 22 at 3.7 eV.", "Light of 589 nm lies above the direct gap, so the index there is the real part of a complex one, which we haven't tested and which can change fast with the wavelength. The mean index doesn't rise from 656 nm to 486, where it is 4.47 and 4.39, so it has no Abbe number.", "Sunlight (AM1.5G) offers 53.1 mA/cm² above the band gap of 0.82 eV, of which a film 500 nm thick on a mirror, with no reflection at its front, absorbs 44.1. With only the radiative loss of a perfect absorber with that gap, a film's efficiency would be 21.7%.", "Spin–orbit coupling, which is left out, narrows the least direct gap by 0.45 eV, and may move the onsets by as much. A solar cell's efficiency could be far from this one.", "Spin–orbit coupling may invert these bands, which would make this spectrum's edge false."]}, "run_times": {"this_property": ["HSE06 single point with band energies (22 atoms, 40 k-points, bands at 3 k-points): 51 s on 32 vCPUs (AMD EPYC).", "r²SCAN single point with independent-particle optics, 2 runs (22 atoms, 80 k-points): 20 s (1 k-point for the optics, 33 empty bands) and 15 min (98 empty bands) on 16 vCPUs (AMD EPYC).", "Together these used 4.4 vCPU-hours."]}}